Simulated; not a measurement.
{"material": "amorphous Y₀.₆Ta₀.₄O₁.₉ on GaN", "family": "amorphous insulators on GaN and silicon carbide", "design": {"channel": "GaN", "host": "Y", "guest": "Ta", "share": 0.4, "nitrogen": 0}, "what": "one cell of amorphous Y₀.₆Ta₀.₄O₁.₉", "formula": "Ta14Y20O65", "method": "Quenched from the melt with the learned potential PET-MAD, which also gave the vibrations, and relaxed with its cell in r²SCAN (our DFT code). The gap with vibrations is from one snapshot, so its difference from the gap at rest is noisy. A gap is at Γ. It passes over one filled level for every 20 anions, and up to as many empty ones that are spread over fewer than ten atoms. The optical permittivity is from r²SCAN in VASP.", "check_against_measurements": {"summary": "Barriers for holes were compared with 18 photoemission values from three groups, mostly of simple oxides on GaN. A change of insulator within one group's values was 0.63 eV off, against 1.03 eV for predicting no change, but among the metal oxides alone it was hardly better than predicting no change. Barriers for electrons failed the same check (1.6 eV off, no better than no change), and oxynitrides, the interface's own dipole and the other properties are unchecked.", "properties": {"barrier for holes": {"bar": "missed, with an error in a change of 0.63 eV, where 0.5 was allowed and predicting no change gives 1.03", "least_change_taken_as_resolved": "0.65 eV"}}, "failed": {"barrier for electrons": "an error in a change of 1.63 eV, against a bar of 0.50 and 1.60 for predicting no change"}}, "known_limit": "Against 12 measured cases on GaN and SiC, ten of this method's conduction edges were within about 0.8 eV, as often high as low. MgO's was about 3 eV too low, and that of an oxide of Al and Ti 1.5 eV too high. So a change in the barrier for electrons between insulators was no better than predicting none.", "caveats": ["By our own rule, a cell is partly crystallised if its cations' strongest Bragg peak is over half a perfect crystal's. Glassy ones have 0.15 to 0.4 of it, and some lie between.", "The hybrid's gaps of these glasses can miss those of real films by about 2 eV either way. Silica's is 9.9 eV against a measured 8.9 (Afanas'ev and Stesmans, 2000), and MgO's barriers on GaN are 2.3 eV for holes and 0.1 for electrons, against a measured 1.2 and 2.8 (Supardan and colleagues, 2019)."], "quench_ps": 13.8, "partly_crystallised": false, "density_g_cm3": 6.098, "optical_permittivity_zz": 3.814, "gap_ev": {"r2scan": 4.362, "hse06": 5.46, "dielectric_dependent_pbe0": 6.346, "dielectric_dependent_pbe0_with_vibrations": 5.99}, "cations": {"Ta": {"anions_around": 5.571, "median_bond_angstrom": 1.945}, "Y": {"anions_around": 6.75, "median_bond_angstrom": 2.311}}, "largest_force_left_ev_angstrom": 0.031, "structure_from_learned_potential": {"lattice_angstrom": [[11.379, 0.0, 0.0], [0.0, 11.379, 0.0], [0.0, 0.0, 11.379]], "sites_fractional": [["O", 0.078, 0.2067, 0.9947], ["Y", 0.6399, 0.4717, 0.9226], ["O", 0.9931, 0.8512, 0.4509], ["O", 0.1771, 0.4355, 0.0882], ["Y", 0.8838, 0.4692, 0.418], ["Y", 0.0894, 0.6901, 0.537], ["O", 0.0415, 0.6, 0.3703], ["Y", 0.2829, 0.2145, 0.4204], ["O", 0.2435, 0.4787, 0.8532], ["O", 0.7608, 0.8689, 0.3807], ["Ta", 0.9161, 0.2418, 0.9252], ["O", 0.9785, 0.3932, 0.5839], ["O", 0.6814, 0.7116, 0.6394], ["O", 0.4765, 0.8971, 0.7338], ["O", 0.849, 0.2139, 0.0754], ["Ta", 0.104, 0.7903, 0.0833], ["Ta", 0.4642, 0.1807, 0.9546], ["Y", 0.6797, 0.1966, 0.1633], ["O", 0.4315, 0.1711, 0.5548], ["Y", 0.2192, 0.1111, 0.1015], ["O", 0.2541, 0.2344, 0.2364], ["O", 0.7724, 0.6443, 0.856], ["O", 0.6696, 0.3679, 0.2655], ["Ta", 0.2695, 0.8874, 0.3215], ["O", 0.7435, 0.5371, 0.074], ["O", 0.4604, 0.1299, 0.7808], ["O", 0.8956, 0.0734, 0.9012], ["O", 0.5353, 0.5875, 0.325], ["O", 0.9276, 0.821, 0.1481], ["Y", 0.3592, 0.8807, 0.8927], ["O", 0.0291, 0.6236, 0.1353], ["O", 0.5301, 0.5943, 0.8006], ["Ta", 0.1688, 0.3574, 0.9355], ["O", 0.4951, 0.6594, 0.542], ["O", 0.5395, 0.9457, 0.5206], ["O", 0.743, 0.3785, 0.4964], ["O", 0.8794, 0.6372, 0.5304], ["O", 0.6553, 0.1845, 0.6168], ["O", 0.8574, 0.8195, 0.7291], ["Y", 0.9065, 0.7431, 0.3208], ["Y", 0.8856, 0.0107, 0.7199], ["Ta", 0.6417, 0.5194, 0.2151], ["Ta", 0.6255, 0.91, 0.0781], ["O", 0.508, 0.3258, 0.8725], ["O", 0.3489, 0.0547, 0.9692], ["O", 0.1019, 0.1671, 0.5253], ["Y", 0.3779, 0.5236, 0.4464], ["O", 0.8915, 0.0497, 0.519], ["Y", 0.3657, 0.3765, 0.1709], ["Y", 0.3642, 0.7973, 0.5967], ["O", 0.0027, 0.3916, 0.2801], ["O", 0.9402, 0.0457, 0.281], ["O", 0.33, 0.966, 0.1968], ["O", 0.311, 0.27, 0.9939], ["O", 0.5895, 0.0696, 0.0082], ["O", 0.5288, 0.8327, 0.9633], ["O", 0.2615, 0.627, 0.5575], ["Y", 0.6519, 0.8198, 0.8047], ["Ta", 0.5856, 0.5683, 0.6534], ["O", 0.7329, 0.009, 0.1792], ["O", 0.0163, 0.6338, 0.7148], ["O", 0.954, 0.2146, 0.7329], ["Ta", 0.1028, 0.5071, 0.2324], ["O", 0.0693, 0.9727, 0.6623], ["O", 0.5024, 0.2438, 0.1089], ["O", 0.1598, 0.785, 0.2514], ["O", 0.592, 0.8142, 0.2033], ["Ta", 0.0746, 0.9861, 0.5041], ["Y", 0.906, 0.0062, 0.0848], ["O", 0.0076, 0.3926, 0.8986], ["O", 0.6951, 0.1452, 0.357], ["O", 0.7761, 0.6024, 0.2986], ["O", 0.2376, 0.3497, 0.5632], ["O", 0.4244, 0.3447, 0.3651], ["Y", 0.795, 0.3156, 0.6677], ["O", 0.1931, 0.2678, 0.7742], ["Y", 0.857, 0.6815, 0.0219], ["O", 0.501, 0.4282, 0.5957], ["Y", 0.3875, 0.3006, 0.704], ["O", 0.1989, 0.0331, 0.381], ["O", 0.6879, 0.9932, 0.7304], ["O", 0.7757, 0.3225, 0.8708], ["O", 0.0996, 0.9551, 0.0693], ["O", 0.2627, 0.785, 0.7584], ["Y", 0.164, 0.6524, 0.8393], ["Ta", 0.8499, 0.6591, 0.6963], ["Y", 0.586, 0.7756, 0.3951], ["Ta", 0.5487, 0.05, 0.6489], ["O", 0.2439, 0.7533, 0.0037], ["Ta", 0.0933, 0.2871, 0.6365], ["O", 0.0225, 0.7423, 0.9427], ["O", 0.2579, 0.5071, 0.2931], ["O", 0.526, 0.4876, 0.0952], ["O", 0.757, 0.859, 0.9915], ["O", 0.3946, 0.8047, 0.3849], ["Ta", 0.8102, 0.0264, 0.3735], ["O", 0.7358, 0.4997, 0.6968], ["Y", 0.5882, 0.283, 0.454], ["O", 0.2037, 0.8618, 0.5059]]}, "structure_after_r2scan": {"lattice_angstrom": [[11.092, -0.047, 0.182], [-0.047, 11.5, 0.019], [0.182, 0.019, 11.427]], "sites_fractional": [["O", 0.078, 0.2099, 0.001], ["Y", 0.6487, 0.4718, 0.9157], ["O", 0.0024, 0.8495, 0.4449], ["O", 0.168, 0.4462, 0.0851], ["Y", 0.8762, 0.4808, 0.4303], ["Y", 0.0914, 0.7, 0.5457], ["O", 0.0407, 0.6011, 0.3798], ["Y", 0.2822, 0.214, 0.4193], ["O", 0.2503, 0.4737, 0.8481], ["O", 0.7602, 0.8641, 0.3791], ["Ta", 0.917, 0.2362, 0.9257], ["O", 0.9637, 0.3811, 0.5777], ["O", 0.6803, 0.7012, 0.6519], ["O", 0.4784, 0.8966, 0.7287], ["O", 0.8419, 0.2062, 0.0752], ["Ta", 0.1058, 0.7937, 0.0822], ["Ta", 0.4678, 0.1783, 0.9579], ["Y", 0.6714, 0.1944, 0.1726], ["O", 0.4281, 0.1792, 0.5579], ["Y", 0.2173, 0.1129, 0.1123], ["O", 0.241, 0.2431, 0.2398], ["O", 0.755, 0.6595, 0.8702], ["O", 0.6837, 0.3659, 0.2772], ["Ta", 0.284, 0.889, 0.3205], ["O", 0.7585, 0.5314, 0.0759], ["O", 0.4475, 0.1228, 0.7811], ["O", 0.9066, 0.0696, 0.9016], ["O", 0.5232, 0.5729, 0.3055], ["O", 0.9259, 0.8291, 0.1485], ["Y", 0.3495, 0.8963, 0.8782], ["O", 0.0244, 0.6369, 0.1537], ["O", 0.5298, 0.5497, 0.7799], ["Ta", 0.1686, 0.3596, 0.9393], ["O", 0.5123, 0.6459, 0.5277], ["O", 0.5258, 0.9594, 0.52], ["O", 0.7052, 0.4305, 0.5271], ["O", 0.8823, 0.6406, 0.5438], ["O", 0.6537, 0.1952, 0.6178], ["O", 0.8576, 0.8201, 0.737], ["Y", 0.9153, 0.7441, 0.3183], ["Y", 0.8898, 0.0089, 0.7223], ["Ta", 0.6491, 0.5084, 0.2104], ["Ta", 0.6216, 0.9093, 0.0743], ["O", 0.5176, 0.3146, 0.8693], ["O", 0.3447, 0.0581, 0.976], ["O", 0.1073, 0.1622, 0.5329], ["Y", 0.3723, 0.5169, 0.4479], ["O", 0.8944, 0.0417, 0.5154], ["Y", 0.363, 0.378, 0.172], ["Y", 0.3815, 0.7952, 0.5866], ["O", 0.9845, 0.4016, 0.284], ["O", 0.9337, 0.0488, 0.277], ["O", 0.3567, 0.9778, 0.2053], ["O", 0.3103, 0.2747, 0.9946], ["O", 0.5962, 0.075, 0.0034], ["O", 0.5186, 0.8467, 0.9591], ["O", 0.2648, 0.6336, 0.5511], ["Y", 0.651, 0.8264, 0.7999], ["Ta", 0.6025, 0.5465, 0.6337], ["O", 0.715, 0.0062, 0.1881], ["O", 0.0208, 0.6326, 0.7226], ["O", 0.949, 0.2124, 0.7345], ["Ta", 0.0959, 0.5104, 0.2367], ["O", 0.0739, 0.9626, 0.6567], ["O", 0.4921, 0.2343, 0.1164], ["O", 0.1726, 0.794, 0.2435], ["O", 0.623, 0.7808, 0.1736], ["Ta", 0.0775, 0.9861, 0.4995], ["Y", 0.9015, 0.0084, 0.0852], ["O", 0.0056, 0.3874, 0.8948], ["O", 0.6941, 0.1481, 0.3672], ["O", 0.7648, 0.6106, 0.3085], ["O", 0.2301, 0.3567, 0.556], ["O", 0.4251, 0.3389, 0.359], ["Y", 0.7915, 0.3169, 0.6801], ["O", 0.1876, 0.2689, 0.7713], ["Y", 0.8434, 0.6956, 0.0308], ["O", 0.4813, 0.4236, 0.5879], ["Y", 0.3851, 0.3055, 0.7134], ["O", 0.1965, 0.0347, 0.3693], ["O", 0.69, 0.9987, 0.7203], ["O", 0.7734, 0.3152, 0.8755], ["O", 0.102, 0.9567, 0.0637], ["O", 0.2632, 0.7836, 0.7481], ["Y", 0.1731, 0.65, 0.8412], ["Ta", 0.8495, 0.6578, 0.7108], ["Y", 0.599, 0.7447, 0.3672], ["Ta", 0.5442, 0.0563, 0.6478], ["O", 0.2485, 0.76, 0.9955], ["Ta", 0.0911, 0.2874, 0.6348], ["O", 0.0219, 0.7316, 0.9498], ["O", 0.2531, 0.5025, 0.2934], ["O", 0.5381, 0.4675, 0.0916], ["O", 0.7586, 0.8784, 0.9834], ["O", 0.4097, 0.7984, 0.3737], ["Ta", 0.8035, 0.0233, 0.375], ["O", 0.7571, 0.5011, 0.7244], ["Y", 0.5819, 0.2899, 0.4607], ["O", 0.2209, 0.8705, 0.4981]]}, "run_times": ["r²SCAN and HSE06 on the channel's crystal in our DFT code (4 atoms): 11 s on 16 vCPUs (Intel Xeon).", "melt, quench and vibrations of the glass with PET-MAD, 6 runs (99 atoms): 1,949 to 2,070 s each on 4 vCPUs (AMD EPYC).", "r²SCAN relaxation of the glass in our DFT code, 6 runs (99 atoms): 254 to 506 s each on 16 vCPUs (AMD EPYC).", "levels of the glass in our DFT code, once with HSE06 and twice with dielectric-dependent PBE0, 6 runs (99 atoms): 186 to 446 s each on 16 vCPUs (AMD EPYC, Intel Xeon).", "melt and quench of the insulator on the channel with PET-MAD, 10 runs (281 atoms): 1,383 to 4,446 s each on 16 vCPUs (AMD EPYC).", "r²SCAN relaxation of the stack in our DFT code, 10 runs (371 atoms): 373 to 1,500 s each on 16 vCPUs (AMD EPYC, Intel Xeon)."]}